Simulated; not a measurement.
{"formula": "SrAgBiTe3", "space_group": "P2_1/m", "property": "refractive index and optical absorption", "method": {"name": "r²SCAN+rVV10 by independent particles, moved to HSE06's gap, without excitons, local fields, phonons or spin–orbit coupling", "program": "dft", "known_error": "In our test on PbTe, whose gap spin–orbit coupling nearly closes, this method falsely made it a solar cell of 28% efficiency."}, "notes": ["If p, d or f levels of Bi and Te form a band edge, spin–orbit coupling mixes them, which can brighten a weak or forbidden transition, though not one that parity forbids, and can shrink the spread between polarisations.", "The onsets share the error of HSE06's gap. In our tests on 56 compounds of Tl, Pb or Bi, HSE06 without spin–orbit coupling missed the measured gap by 0.5 eV on average, and was usually too wide.", "Coordinates of k are in the reciprocal axes of the conventional cell.", "The remaining notes are on the crystal's structure and ground state.", "The ground state's two gaps alone don't show whether spin–orbit coupling has inverted the bands.", "r²SCAN+rVV10 puts Cu's and Ag's filled d levels too high, so such a compound's gap is typically 0.6 to 1.1 eV too narrow, and can close.", "With spin–orbit coupling a gap in r²SCAN+rVV10 is usually too narrow, unless the bands are inverted, so it needn't be nearer the real one than the gap without."], "caution": "Some of these results are doubtful; see the notes after them.", "values": {"refractive_index_at_long_wavelengths": 3.4, "electronic_permittivity": 11.6, "refractive_index_at_589_nm": 4.59, "refractive_index_at_589_nm_by_polarisation": {"at 11° from a": 4.37, "at 23° from c": 4.46, "along b": 4.93}, "birefringence_at_long_wavelengths": 0.137, "birefringence_at_589_nm": 0.552, "abbe_number": null, "onset_of_direct_absorption_at_1_per_μm_eV": 1.86, "onset_above_band_gap_eV": 0.52, "onset_of_direct_absorption_at_10_per_μm_eV": 2.16, "direct_absorption_at_589_nm_per_μm": 6.8, "efficiency_of_an_ideal_solar_cell_0.5_μm_thick_by_direct_absorption_percent": 18.9}, "structure": {"cell": {"a": 9.059, "b": 4.463, "c": 9.834, "beta": 102.56}, "sites": [["Ag", "2e", 0.0741, 0.25, 0.0784], ["Sr", "2e", 0.1816, 0.25, 0.7528], ["Bi", "2e", 0.6704, 0.25, 0.6556], ["Te", "2e", 0.0989, 0.25, 0.3799], ["Te", "2e", 0.5717, 0.25, 0.3347], ["Te", "2e", 0.7482, 0.25, 0.9849]], "relaxed_in": "r²SCAN+rVV10", "starting_structure": "a calculated one from the Alexandria database"}, "ground_state": {"method": "r²SCAN+rVV10", "program": "dft", "energy_above_hull_meV_per_atom": 30, "magnetic_order": "none"}, "notes_on_the_results": {"notes": ["Spin–orbit coupling takes much of HSE06's gap, so this spectrum, which lacks it, may be far from the real one.", "Every transition is moved up by 0.31 eV, which makes the least direct gap 1.42 eV, as in HSE06. The band gap in HSE06 is 1.33 eV, and without phonons nothing is absorbed between the two.", "The transition across r²SCAN+rVV10's least direct gap, at a point near k = (0.53, 0, −0.24), is weak: its Kane energy 2|p|²/m is 0.05 eV, as a mean over polarisations. The first transition at that point whose mean Kane energy is 1 eV or more lies 0.67 eV higher.", "Direct absorption that is under 1 per μm, but can still matter in a thick piece, begins at the least direct gap of 1.42 eV.", "Some polarisation reaches 1 per μm at 1.78 eV, and at 1.96 eV all of them do, a spread of 0.18 eV. The first polarisation lies at 30° from a and the last at 45° from c, 88° apart.", "Up to 8 eV, the mean ε₂, smoothed, has a peak of 24 at 3.2 eV.", "Light of 589 nm lies above the direct gap, so the index there is the real part of a complex one, which we haven't tested and which can change fast with the wavelength. The mean index rises by 0.8635 from 656 to 486 nm, for an Abbe number of 4.2, which doesn't count, since the crystal absorbs at or near those wavelengths.", "Sunlight (AM1.5G) offers 35.1 mA/cm² above the band gap of 1.33 eV, of which a film 500 nm thick on a mirror, with no reflection at its front, absorbs 20.0 by direct transitions. With only the radiative loss of a perfect absorber with that gap, a film's efficiency would be 18.9%.", "Spin–orbit coupling, which is left out, narrows the least direct gap by 0.83 eV, and may move the onsets by as much. The absorption at 589 nm could then be much stronger. A solar cell's efficiency could be far from this one.", "Spin–orbit coupling may invert these bands, which would make this spectrum's edge false."]}, "run_times": {"this_property": ["HSE06 single point with band energies (12 atoms, 48 k-points, bands at 4 k-points): 34 s on 32 vCPUs (AMD EPYC).", "r²SCAN+rVV10 single point with independent-particle optics, 2 runs (12 atoms, 48 k-points): 51 s (1 k-point for the optics, 30 empty bands) and 28 min (78 empty bands) on 4 vCPUs (AMD EPYC).", "Together these used 2.2 vCPU-hours."]}}